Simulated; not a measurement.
{"material": "amorphous Ge₅₀Sn₁₀Te₂₃S₁₇", "nominal_atomic_percent": {"Ge": 50.0, "S": 17.0, "Sn": 10.0, "Te": 23.0}, "how_its_cells_were_made": "A learned potential (a NEP) cooled 6 melts of about 100 atoms (starting temperature 1200 K) at 0.7 K/ps, under 0.3 GPa, and another, PET-MAD, annealed them. VASP, in r²SCAN+rVV10 without spin, then relaxed each glass's atoms and volume at 0 K. The melts were cooled under a load, which was chosen to bring six trial glasses near their measured densities. So fast a quench leaves more disorder than a real glass has, and the composition may really crystallise or unmix.", "cell": "Number 5 of 6. One cell's values scatter about the glass's.", "atoms_in_the_cell": {"Ge": 50, "S": 17, "Sn": 10, "Te": 23}, "structure": {"method": "A learned potential's quench, last relaxed in r²SCAN+rVV10 by our DFT code.", "cubic_cell_side_angstrom": 13.827, "positions_angstrom": {"Ge": [[9.58, 6.16, 2.62], [10.42, 12.62, 8.97], [5.37, 6.08, 5.38], [3.72, 2.25, 10.38], [9.31, 11.87, 12.86], [7.26, 11.69, 11.44], [0.12, 11.47, 10.63], [7.29, 6.93, 13.66], [4.46, 5.16, 1.93], [9.15, 4.07, 4.04], [12.13, 4.72, 11.2], [7.98, 11.65, 9.09], [5.02, 9.5, 7.59], [10.9, 10.15, 0.88], [4.09, 13.57, 10.16], [6.7, 7.67, 3.74], [3.11, 4.94, 4.81], [7.16, 3.66, 7.89], [2.29, 11.72, 9.41], [11.31, 3.96, 5.34], [4.96, 3.61, 12.03], [1.88, 5.88, 10.51], [1.59, 3.45, 10.07], [1.41, 5.16, 6.58], [7.41, 3.55, 11.59], [5.94, 6.56, 9.89], [1.39, 10.84, 7.25], [13.51, 12.73, 6.57], [0.99, 12.42, 12.73], [13.81, 6.45, 12.08], [7.34, 12.52, 5.2], [7.88, 1.28, 10.79], [2.29, 6.85, 8.22], [7.46, 9.56, 7.86], [8.07, 5.19, 9.76], [3.24, 2.47, 4.66], [10.89, 4.83, 13.38], [13.81, 9.16, 4.41], [7.03, 4.16, 5.44], [5.71, 9.84, 12.27], [6.34, 9.77, 2.27], [12.32, 2.16, 7.88], [13.11, 11.28, 1.34], [7.85, 11.67, 2.91], [12.27, 10.01, 12.05], [4.74, 7.09, 7.67], [3.42, 10.39, 5.91], [0.85, 3.03, 7.73], [4.16, 5.87, 11.47], [7.55, 1.27, 8.37]], "S": [[6.26, 13.77, 11.63], [12.75, 8.07, 10.84], [2.17, 5.42, 2.76], [7.21, 6.1, 2.1], [11.34, 11.77, 6.63], [0.88, 8.61, 7.72], [7.03, 8.4, 10.86], [10.22, 6.98, 13.56], [10.18, 10.23, 11.07], [4.33, 3.27, 0.38], [7.54, 9.23, 0.39], [8.04, 10.34, 5.72], [9.65, 0.76, 7.73], [1.06, 10.37, 0.1], [9.02, 1.9, 3.5], [10.12, 11.37, 2.9], [8.89, 7.48, 4.54]], "Sn": [[10.05, 1.17, 1.15], [9.87, 7.6, 10.97], [10.73, 9.7, 5.09], [8.4, 6.91, 7.23], [10.0, 13.7, 5.25], [1.04, 7.59, 0.6], [12.67, 6.4, 8.24], [3.6, 10.71, 2.14], [1.07, 3.8, 0.73], [4.5, 0.9, 1.57]], "Te": [[4.41, 12.38, 4.5], [1.71, 1.54, 2.62], [3.91, 9.72, 10.0], [2.32, 1.05, 6.69], [5.79, 2.0, 4.29], [8.54, 3.57, 0.14], [4.38, 7.15, 13.77], [2.83, 8.54, 4.11], [7.49, 13.38, 0.98], [12.13, 3.97, 1.73], [13.59, 2.56, 11.76], [12.52, 8.17, 2.21], [13.23, 13.82, 0.43], [5.92, 13.02, 7.97], [12.5, 1.53, 5.18], [13.43, 13.67, 9.18], [0.35, 11.73, 3.65], [10.71, 8.45, 7.92], [10.17, 0.36, 11.6], [10.56, 4.29, 7.88], [3.46, 13.17, 12.91], [4.53, 3.67, 8.29], [13.1, 5.95, 5.18]]}}, "density": {"method": "The volume that VASP's r²SCAN+rVV10 gave after the learned potential's quench.", "known_error": "It was about 4% under the measured density in 32 chalcogenide glasses and films.", "g_per_cm3": 5.21}, "thermal_conductivity": {"method": "Calculated by the harmonic theory of Allen and Feldman, in r²SCAN+rVV10 without spin, by our plane-wave PAW DFT code. That relaxed the cell's atoms again at its volume, to 0.003 eV/Å, and found its force constants by perturbation theory, at 300 eV and Γ. They were interpolated to 4×4×4 wavevectors. The long-ranged forces of the Born charges are left out in this cell, where the filled and empty levels at that k-point, which may be a defect's, lie within 0.5 eV, and the levels there are smeared by 0.05 eV. A mode's diffusivity sums its couplings to the others by the heat flux, and we gave that sum's delta function a Gaussian's standard deviation of 0.42 meV, which is four spacings of the lower half of the modes. The modes have Bose–Einstein statistics, and the structure is frozen at every temperature. Anharmonicity, the long free paths of sound waves, any electrons' heat and a film's interfaces are left out.", "known_error": "It usually reads low, and it failed its check on changes. For about 35 chalcogenide glasses and films at room temperature, it gave a median of about 0.75 of the measured value, and 0.6 to 1.15 for eight in ten. Most bulk selenides read about 0.7, as did Ge₂Sb₂Te₅, the best-measured film, while one laboratory's films and two Te-rich glasses mostly read high. It followed the changes among bulk Ge–Ga–Se glasses, but among like tellurides it did worse than assuming none. Other temperatures are unchecked, and many such glasses soften or crystallise below 600 K.", "at_300_k_w_per_m_k": 0.209, "along_x_y_and_z_at_300_k_w_per_m_k": [0.211, 0.198, 0.217], "by_temperature_w_per_m_k": {"100 K": 0.185, "150 K": 0.199, "200 K": 0.204, "250 K": 0.207, "300 K": 0.209, "400 K": 0.21, "500 K": 0.211, "600 K": 0.212}}, "run_times": ["r²SCAN+rVV10 relaxation, perturbation theory and Allen–Feldman sums in our DFT code (100 atoms): 851 s on 16 vCPUs (AMD EPYC)."]}